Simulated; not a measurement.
{"formula": "Y2O3", "space_group": "P-3m1", "property": "point defect", "of": {"defect": "O vacancy", "site": ["O", "1a", 0, 0, 0]}, "method": {"name": "DD-RSH-CAM supercell at one k-point, with the atoms held where r²SCAN left them after a search in PBEsol, and corrected for its size", "program": "VASP 6.6.1, with our DFT code for the band gap and the permittivities, and pydefect 0.10.1 for the correction", "known_error": "Seven anion vacancies' levels were 0.2 eV from measured ones on average."}, "notes": ["Only the nearest neighbours are listed, so longer bonds may be left out.", "In our tests on nine oxides of Zn, Cd or main-group metals, DD-RSH-CAM's gap was always wider than the measured one, by 0.7 eV on average. So this gap may be too wide, and levels may lie nearer one edge or both than is given.", "The remaining notes are on the crystal's structure and ground state.", "The gap in r²SCAN is typically 20 to 30% too narrow, by our tests."], "caution": "Some of these results are doubtful; see the notes after them.", "structure": {"cell": {"a": 3.656, "c": 5.847}, "sites": [["Y", "2d", "1/3", "2/3", 0.2492], ["O", "1a", 0, 0, 0], ["O", "2d", "1/3", "2/3", 0.6467]], "relaxed_in": "r²SCAN", "starting_structure": "a calculated one from the Open Quantum Materials Database"}, "values": {"host_band_gap_eV": 7.01, "stable_charges": [2, 0], "further_charges_may_be_stable": true, "transition_levels": [{"charges": "+2/0", "above_valence_band_eV": 5.31, "below_conduction_band_eV": 1.71}]}, "ground_state": {"method": "r²SCAN", "program": "our DFT code", "energy_above_hull_meV_per_atom": 55, "magnetic_order": "none"}, "notes_on_the_results": {"notes": ["Charges from +2 to 0 were calculated, in a supercell of 70 atoms whose images lie 9.7 Å apart. There, at one mean-value k-point, away from Γ, VASP relaxed eight defect structures with PBEsol, and then, with r²SCAN, the best at each charge that the defect held. A relaxation stops, often at its first step in the second functional, once it is predicted to gain under 4 meV more in the first or 8 meV in the second, and that gain is counted. One that runs out of steps may have up to 50 meV left. The size correction (after Kumagai and Oba) uses a static permittivity of 18.7 to 19.1 by axis. Of two sites it is on the one that is lowest at a charge of +2, by 0.92 eV in PBEsol. Its other charges were started only there, and on another site its levels may differ.", "VASP then ran DD-RSH-CAM on three of the defect's structures and on the perfect cell, with the atoms held. Those are the states that were stable in r²SCAN or might become so, and the hybrid hasn't tested any other charge. The valence-band top is the perfect cell's highest level, moved by r²SCAN's step from its k-point to the true top, and the gap of 7.0 eV is DD-RSH-CAM's by our DFT code. DD-RSH-CAM's share of exact exchange falls from 100% at short range to 24% at long range, which is the inverse of the crystal's electronic permittivity, and is half way between at 0.3 Å.", "As the Fermi level rises through the gap, the defect's charge goes from +2 to 0. (+2/0) lies 5.31 eV above the valence-band top and 1.71 eV below the conduction-band bottom. It takes more than one electron at once (negative U), and there the charge +1 lies 0.76 eV higher. No negative state was found to be stable in the gap.", "Counting from the valence-band top, the study from r²SCAN's energies, in HSE06's gap of 5.7 eV, has (+2/0) at 4.27 eV. That puts (+2/0) 1.48 eV below HSE06's conduction-band bottom.", "At a charge of +2, one O atom nearby moves 1.0 Å towards the site, and then has 4 Y at 2.18 to 2.37 Å, while 7 other O atoms move 0.5 to 1.0 Å. At a charge of 0, its 6 nearest Y (at first 2.56 Å away) move about 0.05 Å outwards, and its 6 nearest O (at first 2.95 Å away) move by under 0.05 Å on average.", "No run was made at a negative charge, since the search stops where PBEsol shows no level of the defect's own for more electrons, so such a state isn't ruled out.", "The remaining notes are on the crystal's structure and ground state.", "The crystal lies 55 meV per atom above another structure of this formula, a measured one (COD 1513300) in space group Ia-3."]}, "run_times": {"this_property": ["Our DFT code, r²SCAN DFPT permittivity and Born charges with their ground state (5 atoms, 196 k-points, further k-points of its own for the field's response): 10 s on 4 vCPUs (Intel Xeon Platinum 8488C).", "Our DFT code, RPA@r²SCAN dielectric matrix at one q-point with its ground state (5 atoms, 9 k-points, 607 empty bands, 150 eV screening cutoff): 4 s on 4 vCPUs (AMD EPYC).", "Our DFT code, DD-RSH-CAM single point (5 atoms, 100 k-points): 10 s on 16 vCPUs (AMD EPYC).", "Our DFT code, DD-RSH-CAM's screened stand-in single point with band energies (5 atoms, 100 k-points, bands at 2 k-points): 15 s on 16 vCPUs (AMD EPYC).", "Our DFT code, r²SCAN single point (5 atoms, 196 k-points): 2 s on 4 vCPUs (AMD EPYC 9R45).", "Our DFT code, HSE06 single point with band energies (5 atoms, 100 k-points, bands at 2 k-points): 12 s on 16 vCPUs (AMD EPYC).", "Our DFT code, r²SCAN single point with band energies (5 atoms, 320 k-points, bands at 4 k-points): 6 s on 4 vCPUs (AMD EPYC).", "Our DFT code, r²SCAN DFPT Γ-point phonons, permittivity and Born charges with their ground state (5 atoms, 196 k-points, further k-points of its own for the field's response): 24 s on 4 vCPUs (Intel Xeon Platinum 8175M).", "pydefect, finite-size charge corrections, 9 runs: 2 to 3 s each on 4 vCPUs (AMD EPYC), summing to 24 s.", "Its runs, timed or not, include those on the perfect crystal, and the semilocal search for the defect's structures."]}}